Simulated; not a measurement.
{"formula": "Na3SbS3", "space_group": "P2_13", "property": "refractive index and optical absorption", "method": {"name": "r²SCAN by independent particles, moved to HSE06's gap, without excitons, local fields, phonons or spin–orbit coupling", "program": "dft", "known_error": "In our tests on 54 crystals with direct gaps over 1.2 eV, it missed the refractive index measured below the gap by 3% on average, while Abbe numbers were about a quarter too high, and absorption near the edge was often only half the measured."}, "notes": ["If p, d or f levels of Sb form a band edge, spin–orbit coupling mixes them, which can brighten a weak or forbidden transition, though not one that parity forbids.", "The onsets share the error of HSE06's gap. In our tests on 150 semiconductors to which it gave 1 to 4 eV, HSE06 missed the measured gap by 0.3 eV on average, and was up to about 1 eV too narrow in ionic ones.", "Coordinates of k are in the reciprocal axes of the conventional cell.", "The remaining notes are on the crystal's structure and ground state.", "A real form can lie above another if it is made at high pressure or temperature. DFT can also misrank two forms, as r²SCAN puts rutile above anatase, and hcp Co above bcc.", "The gap in r²SCAN is typically 20 to 30% too narrow, by our tests."], "caution": "Some of these results are doubtful; see the notes after them.", "structure": {"cell": {"a": 8.661}, "sites": [["Na", "4a", 0.0603, 0.0603, 0.0603], ["Na", "4a", 0.5691, 0.5691, 0.5691], ["Na", "4a", 0.8261, 0.8261, 0.8261], ["Sb", "4a", 0.2843, 0.2843, 0.2843], ["S", "12b", 0.0146, 0.2496, 0.3574]], "relaxed_in": "r²SCAN", "starting_structure": "a calculated one from the Materials Project"}, "values": {"refractive_index_at_long_wavelengths": 2.23, "electronic_permittivity": 4.97, "refractive_index_at_589_nm": 2.39, "abbe_number": 9.4, "onset_of_direct_absorption_at_1_per_μm_eV": 3.33, "onset_above_band_gap_eV": 0.11, "onset_of_direct_absorption_at_10_per_μm_eV": 3.35, "direct_absorption_at_589_nm_per_μm": 0, "efficiency_of_an_ideal_solar_cell_0.5_μm_thick_by_direct_absorption_percent": 2.0}, "ground_state": {"method": "r²SCAN", "program": "dft", "energy_above_hull_meV_per_atom": 8, "magnetic_order": "none"}, "notes_on_the_results": {"notes": ["Every transition is moved up by 0.45 eV, which makes the least direct gap 3.33 eV, as in HSE06. The band gap in HSE06 is 3.22 eV, and without phonons nothing is absorbed between the two.", "The transition across r²SCAN's least direct gap, at a point near k = (0.27, 0.26, 0.26), is weak: its Kane energy 2|p|²/m is 0.54 eV, as a mean over polarisations. That is summed over the 2 transitions within about 0.03 eV of the lowest. The first transition at that point whose mean Kane energy is 1 eV or more lies 0.25 eV higher. But absorption is strong just above that gap, so the transition across the least direct gap doesn't describe the edge.", "Up to 10 eV, the mean ε₂, smoothed, has peaks of 5.8 at 4.2 eV, 6.5 at 6.6 eV and 6.9 at 7.8 eV.", "Spin–orbit coupling, which is left out, narrows the least direct gap by 0.07 eV, and may move the onsets by as much.", "The remaining notes are on the crystal's structure and ground state.", "The crystal lies 8 meV per atom above another structure of this formula, one built by analogy with a form of Na₃SbO₃, in space group I-43m."]}, "run_times": {"this_property": ["HSE06 single point with band energies (28 atoms, 3×3×3 k-mesh, bands at 5 k-points): 2.0 min on 16 vCPUs (AMD EPYC).", "r²SCAN single point with independent-particle optics, 2 runs (28 atoms, 32 k-points): 49 s (1 k-point for the optics, 54 empty bands) and 13 min (120 empty bands) on 4 vCPUs (AMD EPYC).", "Together these used 89 vCPU-minutes."]}}